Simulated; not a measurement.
{"formula": "Gd3MgAlS7", "space_group": "P6_3", "property": "Bader charges", "method": {"name": "r²SCAN, with Bader's analysis of the density", "program": "our DFT code", "known_error": "In our tests on over 100 crystals, our DFT code's and VASP's mean charges of an element differed by 0.01 e in the median, and by about 0.3 e at most, in perchlorates, where our DFT code's match a calculation with all the electrons."}, "notes": ["Sites are numbered by element in the order of the structure's list, and are given only where an element's atoms differ by 0.05 e or more.", "A Bader charge is not an oxidation state: in a salt it's usually smaller, and in an alloy it also counts how the atoms share the space.", "Our own script averages the atoms' charges, and gives any maximum of the density on a bond between two like atoms of a non-metal or metalloid to those atoms.", "The remaining notes are on the crystal's structure and ground state.", "The gap in r²SCAN is typically 20 to 30% too narrow, by our tests.", "r²SCAN can choose the wrong magnetic order, or give one to a crystal that really has none."], "caution": "The crystal's structure or ground state is in some doubt; see the notes after the results.", "values": {"mean_charges_e": {"Gd": 1.97, "Mg": 1.69, "Al": 2.36, "S": -1.42}, "charges_of_unlike_sites_e": {"S1": -1.41, "S2": -1.4, "S3": -1.45}, "mean_basin_volumes_Å3": {"Gd": 16.8, "Mg": 5.3, "Al": 5.0, "S": 27.9}}, "structure": {"cell": {"a": 9.78, "c": 6.171}, "sites": [["Gd", "6c", 0.1512, 0.38, 0], ["Mg", "2a", 0, 0, 0.3244], ["Al", "2b", "1/3", "2/3", 0.4231], ["S", "2b", "1/3", "2/3", 0.7852], ["S", "6c", 0.0946, 0.5734, 0.2696], ["S", "6c", 0.1024, 0.2413, 0.5843]], "relaxed_in": "r²SCAN", "starting_structure": "a calculated one from the Materials Project"}, "ground_state": {"method": "r²SCAN", "program": "our DFT code", "energy_above_hull_meV_per_atom": 10, "magnetic_order": "antiferromagnetic", "kind_of_order_is_decided_in_this_method": false}, "notes_on_the_results": {"notes": ["The remaining notes are on the crystal's structure and ground state.", "The magnetic order is undecided, since the lowest states are too close to rank with confidence."]}, "run_times": {"this_property": ["Our DFT code, r²SCAN single point with Bader charges (24 atoms, 96 k-points, spin-polarised): 2.4 min on 16 vCPUs (AMD EPYC)."]}}